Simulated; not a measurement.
{"series": "The ions of Ge(SiMe3)X3, in the gas", "what_changes": "the ligand X", "about": "These values are gathered from the members' own records, and the series may have further members that aren't given here. A pair of members is compared in the methods that have both. The methods disagree on it if two put it in opposite orders, each by more than any stated margin, and it's otherwise too close to tell if one is within that margin. Signs are counted likewise. A percentage is null where the mean size is within the margin. Agreement between methods doesn't show that they're right.", "quantities": [{"quantity": "the vertical ionisation energy, in eV", "methods_and_checks": ["Single points in PySCF, in a triple-zeta basis with diffuse functions (quadruple zeta for CCSD(T)), on ωB97X-D3(BJ) structures, with a shared spin–orbit shift and, unless the value is vertical, zero-point energy. A member may never have been made. The check that follows covers only the members that are marked as within it. On 58 measured vertical ionisation energies of main-group molecules (all closed-shell, and mostly halides, hydrides and organics), ωB97M-V is off by a mean of 0.14 eV (1.3%), which passes the limit of 3% that was set beforehand, as do its trends."], "members": [{"member": "GeH3(SiMe3) (X = H)", "note": "It's within the check.", "ωB97M-V": 9.44, "PBE0-D3(BJ)": 9.27, "r²SCAN-D4": 9.19, "B2GP-PLYP-D3(BJ)": 9.42, "CCSD(T)": 9.55}, {"member": "GeMe3(SiMe3) (X = Me)", "ωB97M-V": 8.6, "PBE0-D3(BJ)": 8.39, "r²SCAN-D4": 8.28, "B2GP-PLYP-D3(BJ)": 8.56}, {"member": "Ge(SiMe3)Cl3 (X = Cl)", "note": "It's within the check.", "ωB97M-V": 9.9, "PBE0-D3(BJ)": 9.66, "r²SCAN-D4": 9.48, "B2GP-PLYP-D3(BJ)": 9.86}], "agreement": {"margin": 0.05, "all methods": {"on_each_member's_sign": {"agree": 3, "disagree": 0}, "on_each_pair's_order": {"agree": 3, "disagree": 0}}, "PBE0-D3(BJ) against ωB97M-V": {"on_each_member's_sign": {"agree": 3, "disagree": 0}, "on_each_pair's_order": {"agree": 3, "disagree": 0}, "mean_difference": -0.207, "mean_absolute_difference_as_percent_of_the_mean_size": 2.2, "mean_absolute_difference_in_changes_between_members_as_percent_of_their_mean_size": 5.4}, "r²SCAN-D4 against ωB97M-V": {"on_each_member's_sign": {"agree": 3, "disagree": 0}, "on_each_pair's_order": {"agree": 3, "disagree": 0}, "mean_difference": -0.33, "mean_absolute_difference_as_percent_of_the_mean_size": 3.5, "mean_absolute_difference_in_changes_between_members_as_percent_of_their_mean_size": 13.1}, "B2GP-PLYP-D3(BJ) against ωB97M-V": {"on_each_member's_sign": {"agree": 3, "disagree": 0}, "on_each_pair's_order": {"agree": 3, "disagree": 0}, "mean_difference": -0.0333, "mean_absolute_difference_as_percent_of_the_mean_size": 0.4, "mean_absolute_difference_in_changes_between_members_as_percent_of_their_mean_size": 1.5}}}, {"quantity": "the adiabatic ionisation energy, in eV", "methods_and_checks": ["Single points in PySCF, in a triple-zeta basis with diffuse functions (quadruple zeta for CCSD(T)), on ωB97X-D3(BJ) structures, with a shared spin–orbit shift and, unless the value is vertical, zero-point energy. A member may never have been made. Each ion has the lowest form that any start reached. Other isomers weren't searched for, and may lie lower. The check that follows covers only the members that are marked as within it. On 34 measured adiabatic ionisation energies of main-group molecules (mostly small hydrides, halides and alkyls, and none of Ga, In, Sn or Zn), ωB97M-V is off by a mean of 0.16 eV (1.6%), which passes the limit of 3% that was set beforehand, as do its trends."], "members": [{"member": "GeH3(SiMe3) (X = H)", "ωB97M-V": 8.46, "PBE0-D3(BJ)": 8.33, "r²SCAN-D4": 8.29, "B2GP-PLYP-D3(BJ)": 8.43, "CCSD(T)": 8.57}, {"member": "GeMe3(SiMe3) (X = Me)", "ωB97M-V": 7.75, "PBE0-D3(BJ)": 7.57, "r²SCAN-D4": 7.5, "B2GP-PLYP-D3(BJ)": 7.7}, {"member": "Ge(SiMe3)Cl3 (X = Cl)", "ωB97M-V": 9.11, "PBE0-D3(BJ)": 8.96, "r²SCAN-D4": 8.88, "B2GP-PLYP-D3(BJ)": 9.11}], "agreement": {"margin": 0.05, "all methods": {"on_each_member's_sign": {"agree": 3, "disagree": 0}, "on_each_pair's_order": {"agree": 3, "disagree": 0}}, "PBE0-D3(BJ) against ωB97M-V": {"on_each_member's_sign": {"agree": 3, "disagree": 0}, "on_each_pair's_order": {"agree": 3, "disagree": 0}, "mean_difference": -0.153, "mean_absolute_difference_as_percent_of_the_mean_size": 1.8, "mean_absolute_difference_in_changes_between_members_as_percent_of_their_mean_size": 3.7}, "r²SCAN-D4 against ωB97M-V": {"on_each_member's_sign": {"agree": 3, "disagree": 0}, "on_each_pair's_order": {"agree": 3, "disagree": 0}, "mean_difference": -0.217, "mean_absolute_difference_as_percent_of_the_mean_size": 2.6, "mean_absolute_difference_in_changes_between_members_as_percent_of_their_mean_size": 5.9}, "B2GP-PLYP-D3(BJ) against ωB97M-V": {"on_each_member's_sign": {"agree": 3, "disagree": 0}, "on_each_pair's_order": {"agree": 3, "disagree": 0}, "mean_difference": -0.0267, "mean_absolute_difference_as_percent_of_the_mean_size": 0.3, "mean_absolute_difference_in_changes_between_members_as_percent_of_their_mean_size": 3.7}}}, {"quantity": "the peak of the total cross section for ionisation by electrons, in Å²", "methods_and_checks": ["The binary-encounter-Bethe (BEB) model, on PySCF's Hartree–Fock orbitals with its threshold moved to DFT's ionisation energy, or on G₀W₀'s levels from ωB97X-D3(BJ). Both have core potentials beyond Ne. On 13 measured peak cross sections of main-group molecules (etchants, CO2 and halides of Si, Ga, Ge and Sn), BEB on Hartree–Fock's levels is off by a mean of 1.54 Å² (20.6%), and it misses the limits that were set beforehand (20% in values, 50% in their differences, and 85% of those with the right sign). On those 13, BEB on G₀W₀'s levels is off by 22.7%, and misses the limits too. On 7 more (alcohols, oxides of nitrogen and C2H2), which are too few to judge, the two are off by 12.5% and 20.6%, or 16.1% and 19.5% with a rough value for SiMe4."], "members": [{"member": "GeH3(SiMe3) (X = H)", "BEB on Hartree–Fock's levels": 16.6, "BEB on G₀W₀'s levels": 18.2}, {"member": "GeMe3(SiMe3) (X = Me)", "BEB on Hartree–Fock's levels": 24.5, "BEB on G₀W₀'s levels": 27.3}, {"member": "Ge(SiMe3)Cl3 (X = Cl)", "BEB on Hartree–Fock's levels": 23.3, "BEB on G₀W₀'s levels": 26.3}], "agreement": {"BEB on G₀W₀'s levels against BEB on Hartree–Fock's levels": {"on_each_member's_sign": {"agree": 3, "disagree": 0}, "on_each_pair's_order": {"agree": 3, "disagree": 0}, "mean_difference": 2.47, "mean_absolute_difference_as_percent_of_the_mean_size": 11.5, "mean_absolute_difference_in_changes_between_members_as_percent_of_their_mean_size": 17.7}}}, {"quantity": "the mean static electronic polarisability, in Å³", "methods_and_checks": ["ωB97M-V without its VV10 term, in PySCF, with all electrons in x2c-TZVPPall and diffuse functions. The polarisability is the electronic part alone, from the dipole in small static fields. The check that follows covers only the members that are marked as within it. On 16 measured polarisabilities (of hydrides, halides, three metallocenes and OsO4), ωB97M-V is off by a mean of 0.31 Å³ (3.6%), which passes the limit of 6% that was set beforehand, as do its trends."], "members": [{"member": "GeH3(SiMe3) (X = H)", "ωB97M-V": 15.1}, {"member": "GeMe3(SiMe3) (X = Me)", "ωB97M-V": 20.3}, {"member": "Ge(SiMe3)Cl3 (X = Cl)", "ωB97M-V": 20.5}]}]}